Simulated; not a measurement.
{"formula": "ZnSnAs2", "space_group": "I-42d", "property": "relaxed structure and ground state", "method": {"name": "PBEsol", "program": "dft", "in_general": "The crystal is relaxed with density functional theory in a plane-wave PAW code, using PBEsol, a GGA functional, with spin. DFT starts from a learned potential's guess (PET-MAD or PET-OMat) where that lies near the starting structure, and from the starting structure too where the guess goes far. A few collinear magnetic orders are tried wherever a moment survives, and the relaxation keeps the starting symmetry unless such an order lowers it. All this is at 0 K, for perfectly ordered crystals, without zero-point energy, spin–orbit coupling, a Hubbard U or long-range dispersion forces."}, "values": {"volume_Å3_per_atom": 25.02, "density_g_per_cm3": 5.54, "formation_energy_eV_per_atom": -0.146, "band_gap_eV": 0.0, "magnetic_order": "none"}, "structure": {"cell": {"a": 5.842, "c": 11.727}, "sites": [["Zn", "4a", 0, 0, 0], ["Sn", "4b", 0, 0, 0.5], ["As", "8d", 0.2243, 0.25, 0.125]], "relaxed_in": "PBEsol", "starting_structure": "a measured one from the Crystallography Open Database", "before_relaxation": {"space_group": "I-42d", "cell": {"a": 5.851, "c": 11.702}, "sites": [["Zn", "4a", 0, 0, 0], ["Sn", "4b", 0, 0, 0.5], ["As", "8d", 0.237, 0.25, 0.125]]}}, "measured": ["Measured at an unlisted temperature: a = 5.851 Å and c = 11.702 Å (Pfister, Acta Crystallographica 16, 153, 1963; COD 2310651). The relaxed volume is 0.1% smaller. In the measured cell, the relaxed fractional coordinates put every atom within 0.08 Å of its measured place."], "notes_on_the_results": {"notes": ["Relaxed ZnSnAs₂: space group I-42d, 8 atoms in the primitive cell, 25.02 Å³ per atom, 5.54 g/cm³", "Neighbours: Zn has 4 As at 2.45 Å [ZnAs₄ tetrahedron]. Sn has 4 As at 2.62 Å [SnAs₄ tetrahedron]. As has 2 Zn at 2.45 Å and 2 Sn at 2.62 Å.", "Formation energy: −0.146 eV per atom, from hcp Zn (space group P6_3/mmc), white Sn (space group I4_1/amd; PBEsol puts this form 26 meV per atom lower than grey Sn) and grey As (space group R-3m).", "Magnetism: no moments survive from a start with parallel spins.", "Band gap (PBEsol): none, or under 0.05 eV, as the valence and conduction bands touch or nearly do. They are at most 0.01 eV apart, and the search goes no further. The density of states at the Fermi level, averaged over about 0.1 eV, is under 0.02 per eV per atom."]}, "run_times": {"this_calculation": ["PBEsol single point, 4 runs (8 atoms): from 5 s (144 k-points, light settings) to 15 s (432 k-points) on 4 vCPUs (Intel Xeon), summing to 42 s.", "PBEsol relaxation (8 atoms, 200 k-points, 4 steps): 45 s on 4 vCPUs (Intel Xeon).", "PBEsol single point with band energies, 2 runs (8 atoms, 245 k-points): 10 s (bands at 3 k-points) and 35 s (bands at 105 k-points) on 4 vCPUs (Intel Xeon).", "PBEsol single point with band energies (8 atoms, 245 k-points, bands at 336 k-points): 27 s on 16 vCPUs (Intel Xeon).", "Together these used 16 vCPU-minutes."]}}